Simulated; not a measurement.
{"formula": "InTe", "space_group": "P6_3/mmc", "property": "infrared spectrum", "method": {"name": "r²SCAN+rVV10, from the harmonic vibrations at Γ and the Born charges, with the response to a field in r²SCAN", "program": "dft", "known_error": "In our tests of r²SCAN on 200 measured infrared and Raman lines of 41 crystals, half of the frequencies were within 1.6% and nine in ten within 7%, soft ones worst, but no intensity was compared with a measurement."}, "notes": ["Only a few kinds of bond are examined in naming a mode's motion, so it may also stretch others.", "The lines are at their harmonic, transverse frequencies. Stability away from Γ wasn't calculated. Intensities are areas, averaged over directions and for a mole of the formula as it's written. A relative one has the largest as 100, and is null where symmetry forbids the line. Brackets give the direction of the field that is absorbed. Only the main shares of the kinetic energy are given.", "The values leave out spin–orbit coupling.", "The remaining notes are on the crystal's structure and ground state.", "Without spin–orbit coupling, a narrow gap in r²SCAN+rVV10 of a compound of Sb, Te, Hg or Tl can be too wide as well as too narrow.", "With spin–orbit coupling a gap in r²SCAN+rVV10 is usually too narrow, so it needn't be nearer the real one than the gap without."], "caution": "Some of these results are doubtful; see the notes after them.", "structure": {"cell": {"a": 4.307, "c": 17.887}, "sites": [["In", "4f", "1/3", "2/3", 0.1723], ["Te", "4f", "1/3", "2/3", 0.595]], "relaxed_in": "r²SCAN+rVV10", "starting_structure": "a calculated one from the Alexandria database"}, "values": {"infrared_active_lines": 2, "strongest_line_cm-1": 144, "its_intensity_km_per_mol": 170, "total_intensity_km_per_mol": 187, "highest_polar_longitudinal_frequency_cm-1": 167, "lines": [{"frequency_cm-1": 16, "symmetry": "E2g", "relative_intensity": null, "raman_active": true, "kinetic_energy": "Te 52%, In 48%"}, {"frequency_cm-1": 29, "symmetry": "B1g", "relative_intensity": null, "raman_active": false, "kinetic_energy": "Te 51%, In 49%"}, {"frequency_cm-1": 32, "symmetry": "E2u", "relative_intensity": null, "raman_active": false, "kinetic_energy": "Te 51%, In 49%"}, {"frequency_cm-1": 35, "symmetry": "E1g", "relative_intensity": null, "raman_active": true, "kinetic_energy": "In 50%, Te 50%"}, {"frequency_cm-1": 85, "symmetry": "B2u", "relative_intensity": null, "raman_active": false, "kinetic_energy": "Te 86%"}, {"frequency_cm-1": 91, "symmetry": "A1g", "relative_intensity": null, "raman_active": true, "kinetic_energy": "Te 86%"}, {"frequency_cm-1": 140, "symmetry": "E2u", "relative_intensity": null, "raman_active": false, "kinetic_energy": "In 51%, Te 49%", "motion": "stretches In–Te"}, {"frequency_cm-1": 140, "symmetry": "E1g", "relative_intensity": null, "raman_active": true, "kinetic_energy": "Te 50%, In 50%", "motion": "stretches In–Te"}, {"frequency_cm-1": 144, "symmetry": "E1u (⊥ c)", "relative_intensity": 100, "raman_active": false, "kinetic_energy": "In 53%, Te 47%", "motion": "stretches In–Te"}, {"frequency_cm-1": 145, "symmetry": "E2g", "relative_intensity": null, "raman_active": true, "kinetic_energy": "In 52%, Te 48%", "motion": "stretches In–Te"}, {"frequency_cm-1": 157, "symmetry": "A2u (∥ c)", "relative_intensity": 10, "raman_active": false, "kinetic_energy": "In 53%, Te 47%", "motion": "stretches In–Te"}, {"frequency_cm-1": 162, "symmetry": "B1g", "relative_intensity": null, "raman_active": false, "kinetic_energy": "In 51%, Te 49%", "motion": "stretches In–Te"}, {"frequency_cm-1": 206, "symmetry": "A1g", "relative_intensity": null, "raman_active": true, "kinetic_energy": "In 86%"}, {"frequency_cm-1": 207, "symmetry": "B2u", "relative_intensity": null, "raman_active": false, "kinetic_energy": "In 86%"}]}, "ground_state": {"method": "r²SCAN+rVV10", "program": "dft", "energy_above_hull_meV_per_atom": 0, "magnetic_order": "none"}, "notes_on_the_results": {"notes": ["By symmetry, the optical modes are 2A1g + 2E1g + 2E2g, seen in Raman spectra alone; A2u + E1u, seen in infrared spectra alone; and 2B1g + 2B2u + 2E2u, seen in neither.", "The Born charges, as means over directions and each element's atoms, are 1.87 for In and −1.87 for Te. A line's dipole needn't follow from the mean Born charges, since their principal values run from 1.04 to 2.29 for In and from −2.29 to −1.04 for Te.", "The lowest vibration at Γ, at 16 cm⁻¹, is too near zero to tell whether the crystal would distort."]}, "run_times": {"this_property": ["r²SCAN+rVV10 finite-difference Γ-point phonons with their ground state (8 atoms, 98 k-points): 13 s on 16 vCPUs (AMD EPYC).", "r²SCAN DFPT permittivity and Born charges with their ground state (8 atoms, 98 k-points, 300-point k-mesh for the density and further k-points of its own for the field's response): 36 s on 16 vCPUs (AMD EPYC).", "Together these used 13 vCPU-minutes."]}}